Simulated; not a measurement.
{"formula": "SrCrSn2F8", "space_group": "Pmmm", "property": "band gap", "method": {"name": "HSE06, without phonons or spin–orbit coupling, but for the values that name the coupling", "program": "dft", "known_error": "In our tests on 44 magnetic insulators of 3d metals, HSE06 missed the measured gap, mostly an edge of absorption, by 0.7 eV on average, and was usually too wide."}, "notes": ["Whether the gap is direct is judged in the zone of the magnetic cell, which is twice as large as the crystal's primitive cell and folds its bands.", "Excitations within a partly filled d shell can absorb light far below this gap.", "That is with the moments along c, and is only an estimate, since a magnet's band edges may be other states in the two methods.", "The remaining notes are on the crystal's structure and ground state.", "r²SCAN+U can choose the wrong magnetic order, or give one to a crystal that really has none."], "values": {"band_gap_eV": 3.65, "gap_type": "direct", "least_direct_gap_eV": 3.65, "band_gap_with_spin_orbit_eV": 3.64, "sizes_of_the_largest_moments_within_atomic_spheres_μB": {"Cr": 3.24}}, "structure": {"cell": {"a": 4.204, "b": 5.723, "c": 7.673}, "sites": [["Sr", "1a", 0, 0, 0], ["Cr", "1c", 0, 0, 0.5], ["Sn", "2t", 0.5, 0.5, 0.2668], ["F", "2o", 0.5, 0.2312, 0], ["F", "2p", 0.5, 0.2568, 0.5], ["F", "4u", 0, 0.2297, 0.2915]], "relaxed_in": "r²SCAN+U (U = 1 eV on Cr)", "starting_structure": "a calculated one from the Alexandria database"}, "ground_state": {"method": "r²SCAN+U", "program": "dft", "energy_above_hull_meV_per_atom": 163, "band_gap_eV": 2.2, "band_gap_with_spin_orbit_eV": 2.19, "magnetic_order": "antiferromagnetic"}, "notes_on_the_results": {"notes": ["The gap with spin–orbit coupling is HSE06's, less the 0.01 eV that the coupling takes from the gap in r²SCAN+U on this structure."]}, "run_times": {"this_property": ["HSE06 single point with band energies (24 atoms, 45 k-points, bands at 5 k-points, spin-polarised): 72 s on 16 vCPUs (AMD EPYC)."]}}